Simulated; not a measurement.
{"formula": "CeNiSn", "space_group": "Pnma", "property": "plasma frequency and Fermi velocity", "method": {"name": "r²SCAN", "program": "The DFT code and BoltzTraP2 26.3.1", "known_error": "In our tests on 28 metals, its plasma frequencies missed the measured ones by 13% in the median and were mostly too high, most of all in the magnets Fe and FeSn, at 1.7 and 2.6 times the measured."}, "notes": ["BoltzTraP2 interpolated the bands from 2296 irreducible k-points. The sums over the Fermi surface are at 300 K, without spin–orbit coupling. The plasma frequency is Drude's, unscreened. All electrons are taken to have one mean free path λ, which isn't calculated. Correlations that make electrons heavier are left out.", "These are the figures of the magnetic order that is given, and can change much with that order.", "Where Ce's 4f states lie at the Fermi level, their correlation can make the real velocity and plasma frequency far lower.", "The remaining notes are on the crystal's structure and ground state.", "A real form can lie above another if it is made at high pressure or temperature. DFT can also misrank two forms, as r²SCAN puts rutile above anatase, and hcp Co above bcc.", "r²SCAN leaves the 4f electron of trivalent Ce at the Fermi level, which can make an insulator a metal. A partly filled 4f shell has several states in r²SCAN, and a calculation can end in one that is up to 0.1 eV per atom above the lowest.", "r²SCAN can give a metal moments that are too large, or that the real one lacks, and can choose the wrong order."], "caution": "The crystal's structure or ground state is in some doubt; see the notes after the results.", "structure": {"cell": {"a": 7.575, "b": 4.642, "c": 7.377}, "sites": [["Ce", "4c", 0.0264, 0.25, 0.1935], ["Ni", "4c", 0.312, 0.25, 0.9258], ["Sn", "4c", 0.1809, 0.25, 0.5973]], "relaxed_in": "r²SCAN", "starting_structure": "a measured one from the Crystallography Open Database"}, "values": {"plasma_frequency_eV": 1.75, "rms_fermi_velocity_1e5_m_per_s": 1.55, "resistivity_times_mean_free_path_1e-16_ohm_m2": 28.3, "lowest_plasma_frequency_eV": 1.46, "highest_plasma_frequency_eV": 2.08, "resistivity_times_mean_free_path_along_best_axis_1e-16_ohm_m2": 19.2, "resistivity_times_mean_free_path_along_worst_axis_1e-16_ohm_m2": 42.4}, "ground_state": {"method": "r²SCAN", "program": "dft", "energy_above_hull_meV_per_atom": 27, "magnetic_order": "antiferromagnetic", "kind_of_order_is_decided_in_this_method": false}, "notes_on_the_results": {"notes": ["The plasma frequency is 2.08 eV along b, 1.67 along c and 1.46 along a, with a root mean square of 1.75. On their own k-mesh, these sums have 1.06 states per eV and atom at the Fermi level.", "The resistivity times λ is 19.2 × 10⁻¹⁶ Ω m² along b, 32.9 along c and 42.4 along a, with a harmonic mean of 28.3.", "The remaining notes are on the crystal's structure and ground state.", "The crystal lies 27 meV per atom above another structure of this formula, one built by analogy with a form of ThNiSn, in space group F-43m.", "The magnetic order is undecided, since the lowest states are too close to rank with confidence."]}, "run_times": {"this_property": ["r²SCAN single point with band energies, 22 runs (24 atoms, 192 k-points, spin-polarised): from 5.3 min (bands at 48 k-points) to 9.9 min (bands at 287 k-points) on 16 vCPUs (AMD EPYC), summing to 2.9 h.", "BoltzTraP2, band interpolation and Boltzmann transport, 5 runs (24 atoms): from 7 s (30 bands, 48 irreducible k-points) to 30 s (32 bands, 2,296 irreducible k-points) on 4 vCPUs (AMD EPYC), summing to 58 s.", "Together these used 47 vCPU-hours."]}}